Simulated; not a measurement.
{"material": "amorphous SiO₂/largely crystalline HfO₂ with an oxide layer of 75% Ba and 25% Cs", "family": "dipole layers between amorphous silica and largely crystalline hafnia", "design": {"dopant": "Ba", "codopant": "Cs", "share": 25}, "added_cations_1e14_per_cm2": {"Ba": 5.44, "Cs": 1.81}, "method": "Learned potentials made this structure. NEP89 quenched the two films, and PET-MAD relaxed them, and then, with every mass set to 25 u, melted the middle of the stack at 5000 K, held it at 3200 K for 4.5 ps, cooled it to 1400 K in 9 ps and then to 100 K, and relaxed it. r²SCAN at 500 eV (PAW, Γ point, dipole correction) then relaxed it for up to 12 steps, towards 0.12 eV/Å. Atoms tagged 0 stayed where the potentials put them, and those tagged 2 moved as one body. The undoped stacks' and crystalline oxides' values were calculated beforehand in the DFT code, with the same PAW files. A threshold shift is the vacuum step of a blank, which is the same stack with a layer of HfO₂, less this stack's.", "check_against_measurements": "This method missed its check: for six elements, differences between mean shifts were 0.32 V off, where 0.25 was allowed and predicting no change gives 0.44. That supports a large change's direction, and not its size. The other quantities are unchecked. No measured shift was compared for Ba. No measured shift was compared for Cs.", "limits": "There is no silicon channel, gate metal or fixed charge, and the layer was put at the interface by hand. The potentials have no explicit long-range electrostatics. PET-MAD's energies favour large dipoles more than r²SCAN's do, so it probably exaggerates differences between layers. The slab's free faces can set its gap. The melt's height is fixed by an assumed volume for each oxide, which the added thickness mostly repeats.", "note": "This is one small glass. Its step scatters from glass to glass by 0.6 to 1.2 V, depending on the layer, so only the mean of many is a prediction. A state's shares are as the DFT code divides it among the atoms, and another division would give other shares.", "zero_of_the_shifts": "The blank only adds HfO₂ to HfO₂, which should shift nothing, yet its vacuum step lies 0.26 ± 0.05 V from that of the stack with no layer, for an unknown cause. So the zero of these shifts is unsure by about that much, and those from the blank were mostly more negative than the measured ones.", "threshold_shift_of_all_cells_V": {"mean": -1.542, "standard_error": 0.089, "cells": 127, "mean_from_the_stack_with_no_layer": -1.273}, "r2SCAN": {"vacuum_step_hafnia_less_silica_eV": -0.033, "slab_gap_eV": 3.031, "highest_filled_state_shares": {"Si": 0.0, "O": 0.93, "Hf": 0.01, "Ba": 0.05, "Cs": 0.01}, "lowest_empty_state_shares": {"Si": 0.05, "O": 0.48, "Hf": 0.03, "Ba": 0.37, "Cs": 0.07}, "threshold_shift_V": -1.234, "largest_force_left_eV_per_angstrom": 0.098, "dopants": {"Ba": {"effective_coordination_number": 4.97, "oxygen_bond_angstrom": 2.64, "share_of_its_oxygens_on_Si": 0.35, "share_of_its_oxygens_on_Hf": 0.65}, "Cs": {"effective_coordination_number": 5.21, "oxygen_bond_angstrom": 3.074, "share_of_its_oxygens_on_Si": 0.45, "share_of_its_oxygens_on_Hf": 0.55}}, "Si_O_Si_bridges": 46, "oxygens_on_one_Si": 4, "O_O_bonds": 0}, "structure_from_the_learned_potentials": {"cell_angstrom": [10.5, 10.5, 30.0], "elements": "Si O Si O O O O O O Si O O Si O O O Si O O O Si O O O Si O O O O O Si O Si Si Si Si Si Si O O O O O Si Si O O O Si O O Si O Si Si O O Si O Si O O O O Si O O O O O Si O O O O Hf O O O O Hf O O Hf O Hf Hf O O O O O Hf O Hf O Hf O Hf Hf Hf O Hf O Hf O Hf O Hf O O Hf O O Hf O Hf O O O O O O Hf Hf Hf Hf O O O O Hf O O O O O O O O O Hf O O O Ba Ba O Cs Cs Ba Ba O O O O O Ba Ba", "tags": "110101100111101110000000111110101111000111001001001010011001101110010001122221121222121211112112111212122211222112112211121112211222222211112212111111111111111", "positions_angstrom": [[9.084, 4.301, 12.801], [9.172, 3.72, 14.263], [9.562, 9.841, 6.517], [10.182, 8.059, 11.589], [8.583, 8.67, 5.909], [10.261, 3.682, 11.846], [1.914, 1.988, 12.033], [3.155, 3.699, 8.072], [9.185, 4.072, 5.812], [3.617, 5.372, 11.527], [3.942, 0.517, 12.652], [0.637, 9.902, 9.547], [8.235, 8.04, 9.474], [2.905, 9.26, 7.805], [3.011, 0.056, 10.296], [6.039, 3.192, 10.174], [2.255, 9.503, 9.324], [1.441, 1.63, 7.508], [7.373, 2.01, 5.992], [2.531, 6.176, 7.522], [7.741, 3.559, 6.443], [5.068, 5.57, 7.802], [2.299, 7.861, 5.581], [6.284, 1.317, 8.263], [2.507, 0.46, 11.847], [1.281, 3.043, 9.797], [9.771, 7.636, 9.124], [4.905, 4.481, 12.063], [6.177, 0.133, 11.106], [8.574, 0.166, 7.534], [7.855, 9.829, 13.667], [7.752, 3.458, 8.099], [5.516, 0.608, 12.51], [7.052, 2.45, 9.163], [6.147, 3.505, 11.767], [7.801, 0.298, 10.911], [7.122, 0.737, 7.007], [2.515, 6.272, 5.904], [0.587, 4.054, 7.527], [1.521, 9.971, 12.54], [5.98, 2.169, 12.708], [3.639, 5.543, 9.925], [2.121, 0.061, 5.604], [1.067, 1.28, 5.939], [8.794, 7.324, 12.068], [4.037, 5.784, 5.427], [10.129, 0.573, 5.604], [1.924, 7.99, 10.012], [3.575, 5.255, 8.356], [0.416, 9.106, 7.029], [7.594, 4.122, 12.12], [7.108, 8.424, 6.608], [9.239, 5.963, 12.797], [5.492, 5.781, 6.241], [1.964, 9.177, 6.479], [8.3, 9.54, 10.067], [6.224, 10.218, 13.689], [1.657, 3.068, 8.244], [7.347, 8.009, 8.167], [1.268, 3.318, 11.378], [7.825, 7.106, 10.763], [6.373, 9.893, 6.448], [3.696, 6.679, 12.398], [2.219, 4.555, 11.856], [0.33, 8.388, 10.107], [0.985, 2.749, 5.23], [1.237, 5.369, 5.356], [8.123, 1.683, 10.144], [6.233, 7.219, 5.975], [6.572, 4.59, 5.915], [0.334, 4.105, 5.927], [8.0, 8.254, 13.147], [1.679, 8.847, 17.711], [2.355, 8.207, 22.95], [0.592, 3.274, 24.765], [4.104, 7.094, 23.237], [5.849, 5.687, 22.751], [4.239, 9.999, 19.783], [4.026, 1.685, 21.168], [7.608, 0.467, 24.702], [5.788, 0.458, 20.614], [4.1, 3.278, 24.763], [0.598, 0.465, 24.708], [4.097, 1.843, 23.238], [4.38, 3.631, 17.61], [0.604, 7.091, 23.243], [9.181, 5.727, 20.563], [7.596, 3.276, 24.761], [2.404, 1.442, 18.905], [7.319, 9.811, 20.19], [7.63, 1.692, 21.134], [5.834, 1.929, 19.218], [9.346, 4.426, 24.338], [3.189, 8.636, 15.498], [5.847, 6.004, 20.579], [2.342, 0.43, 22.753], [9.142, 0.24, 20.531], [0.545, 2.948, 17.149], [7.714, 2.961, 19.37], [2.346, 4.426, 24.338], [2.465, 0.287, 20.636], [5.848, 2.958, 22.943], [0.706, 8.038, 19.252], [4.096, 5.717, 24.704], [0.594, 1.84, 23.236], [4.11, 8.526, 24.765], [2.623, 7.195, 16.757], [9.56, 6.72, 18.869], [5.849, 4.427, 24.332], [7.603, 8.526, 24.763], [5.854, 8.21, 22.941], [3.904, 2.965, 19.333], [7.395, 3.714, 17.572], [9.347, 5.686, 22.757], [2.554, 5.685, 20.565], [9.747, 9.402, 19.236], [9.357, 9.679, 24.334], [9.357, 8.208, 22.95], [7.261, 6.427, 16.269], [2.227, 6.558, 18.812], [5.863, 4.261, 15.143], [0.608, 8.523, 24.77], [4.084, 6.961, 21.144], [0.556, 2.612, 19.013], [5.866, 5.116, 16.969], [7.599, 1.842, 23.232], [5.856, 9.676, 24.333], [7.63, 6.991, 21.112], [9.168, 1.539, 18.976], [5.851, 0.434, 22.751], [7.595, 5.719, 24.71], [7.604, 7.093, 23.237], [4.1, 0.467, 24.706], [2.345, 2.954, 22.953], [9.352, 0.433, 22.747], [2.34, 5.682, 22.755], [9.654, 3.992, 19.63], [2.004, 3.865, 19.821], [1.558, 9.097, 20.65], [0.61, 6.55, 21.029], [0.598, 5.715, 24.715], [2.355, 9.676, 24.338], [4.376, 4.546, 20.439], [9.346, 2.961, 22.945], [5.921, 6.4, 18.695], [7.302, 2.339, 15.347], [7.636, 8.269, 18.02], [0.573, 1.336, 20.932], [2.873, 3.764, 15.047], [0.537, 0.592, 15.268], [3.664, 10.375, 17.212], [5.716, 6.682, 14.131], [8.439, 0.255, 12.416], [4.276, 6.212, 16.305], [1.263, 6.356, 15.705], [7.343, 4.55, 20.504], [8.428, 10.126, 15.088], [1.703, 7.691, 13.474], [9.651, 5.138, 16.562]]}, "structure_after_r2SCAN": {"cell_angstrom": [10.5, 10.5, 30.0], "elements": "Si O Si O O O O O O Si O O Si O O O Si O O O Si O O O Si O O O O O Si O Si Si Si Si Si Si O O O O O Si Si O O O Si O O Si O Si Si O O Si O Si O O O O Si O O O O O Si O O O O Hf O O O O Hf O O Hf O Hf Hf O O O O O Hf O Hf O Hf O Hf Hf Hf O Hf O Hf O Hf O Hf O O Hf O O Hf O Hf O O O O O O Hf Hf Hf Hf O O O O Hf O O O O O O O O O Hf O O O Ba Ba O Cs Cs Ba Ba O O O O O Ba Ba", "tags": "110101100111101110000000111110101111000111001001001010011001101110010001122221121222121211112112111212122211222112112211121112211222222211112212111111111111111", "positions_angstrom": [[9.156, 4.244, 12.802], [9.284, 3.663, 14.259], [9.562, 9.841, 6.517], [10.242, 7.981, 11.555], [8.583, 8.67, 5.909], [10.324, 3.633, 11.836], [2.006, 1.956, 11.999], [3.155, 3.699, 8.072], [9.185, 4.072, 5.812], [3.669, 5.355, 11.53], [4.013, 0.447, 12.646], [0.665, 9.864, 9.55], [8.271, 7.999, 9.456], [2.905, 9.26, 7.805], [3.054, 0.011, 10.303], [6.085, 3.164, 10.193], [2.282, 9.477, 9.334], [1.441, 1.63, 7.508], [7.373, 2.01, 5.992], [2.531, 6.176, 7.522], [7.741, 3.559, 6.443], [5.068, 5.57, 7.802], [2.299, 7.861, 5.581], [6.284, 1.317, 8.263], [2.565, 0.421, 11.861], [1.305, 3.033, 9.793], [9.804, 7.601, 9.075], [4.966, 4.476, 12.054], [6.237, 0.105, 11.074], [8.574, 0.166, 7.534], [7.944, 9.785, 13.619], [7.752, 3.458, 8.099], [5.583, 0.569, 12.485], [7.078, 2.431, 9.167], [6.199, 3.486, 11.786], [7.861, 0.264, 10.88], [7.122, 0.737, 7.007], [2.515, 6.272, 5.904], [0.587, 4.054, 7.527], [1.582, 9.936, 12.563], [6.012, 2.134, 12.698], [3.656, 5.533, 9.923], [2.121, 0.061, 5.604], [1.067, 1.28, 5.939], [8.85, 7.255, 12.039], [4.037, 5.784, 5.427], [10.129, 0.573, 5.604], [1.96, 7.95, 9.973], [3.575, 5.255, 8.356], [0.416, 9.106, 7.029], [7.671, 4.047, 12.116], [7.108, 8.424, 6.608], [9.293, 5.904, 12.777], [5.492, 5.781, 6.241], [1.964, 9.177, 6.479], [8.356, 9.496, 10.049], [6.313, 10.18, 13.654], [1.657, 3.068, 8.244], [7.347, 8.009, 8.167], [1.333, 3.284, 11.381], [7.881, 7.043, 10.73], [6.373, 9.893, 6.448], [3.752, 6.675, 12.377], [2.28, 4.525, 11.855], [0.363, 8.334, 10.076], [0.985, 2.749, 5.23], [1.237, 5.369, 5.356], [8.174, 1.643, 10.094], [6.233, 7.219, 5.975], [6.572, 4.59, 5.915], [0.334, 4.105, 5.927], [8.068, 8.216, 13.095], [1.976, 8.768, 17.671], [2.679, 8.11, 22.896], [0.916, 3.177, 24.711], [4.428, 6.997, 23.182], [6.173, 5.59, 22.697], [4.542, 9.882, 19.767], [4.348, 1.592, 21.105], [7.932, 0.37, 24.648], [6.109, 0.355, 20.574], [4.424, 3.181, 24.709], [0.922, 0.368, 24.654], [4.421, 1.746, 23.184], [4.721, 3.431, 17.534], [0.928, 6.994, 23.189], [9.493, 5.629, 20.518], [7.919, 3.18, 24.707], [2.719, 1.328, 18.855], [7.644, 9.721, 20.158], [7.955, 1.598, 21.071], [6.159, 1.798, 19.152], [9.67, 4.33, 24.284], [3.544, 8.451, 15.447], [6.163, 5.886, 20.538], [2.666, 0.334, 22.699], [9.474, 0.148, 20.477], [0.856, 2.854, 17.116], [8.028, 2.856, 19.312], [2.669, 4.329, 24.284], [2.766, 0.188, 20.602], [6.171, 2.861, 22.889], [0.992, 7.954, 19.224], [4.42, 5.621, 24.65], [0.917, 1.743, 23.182], [4.434, 8.429, 24.711], [2.864, 7.077, 16.734], [9.862, 6.632, 18.822], [6.172, 4.331, 24.278], [7.927, 8.43, 24.709], [6.178, 8.114, 22.887], [4.224, 2.85, 19.282], [7.685, 3.61, 17.502], [9.67, 5.59, 22.703], [2.874, 5.589, 20.522], [10.042, 9.326, 19.144], [9.68, 9.582, 24.28], [9.681, 8.111, 22.895], [7.479, 6.362, 16.21], [2.517, 6.48, 18.776], [6.084, 4.238, 15.058], [0.932, 8.426, 24.716], [4.403, 6.858, 21.082], [0.878, 2.537, 18.986], [6.149, 5.005, 16.927], [7.923, 1.746, 23.178], [6.18, 9.579, 24.279], [7.948, 6.892, 21.045], [9.493, 1.45, 18.922], [6.175, 0.337, 22.697], [7.918, 5.622, 24.656], [7.927, 6.997, 23.183], [4.424, 0.37, 24.652], [2.669, 2.858, 22.899], [9.676, 0.336, 22.692], [2.664, 5.585, 22.701], [9.96, 3.911, 19.549], [2.335, 3.78, 19.751], [1.77, 9.047, 20.636], [0.923, 6.465, 20.972], [0.922, 5.618, 24.661], [2.679, 9.579, 24.284], [4.694, 4.443, 20.365], [9.67, 2.864, 22.89], [6.229, 6.273, 18.651], [7.429, 2.258, 15.271], [7.916, 8.157, 18.032], [0.893, 1.274, 20.886], [3.081, 3.63, 15.076], [0.66, 0.355, 15.605], [4.01, 10.237, 17.21], [5.744, 6.729, 14.209], [8.512, 0.227, 12.376], [4.478, 6.026, 16.364], [1.485, 6.28, 15.674], [7.665, 4.441, 20.448], [8.525, 10.062, 15.042], [1.78, 7.652, 13.492], [9.888, 5.025, 16.555]]}, "run_times": ["melt and quench of 2 cells with the learned potential PET-MAD, 64 runs (159 atoms): 1,975 to 6,452 s each on 4 vCPUs (AMD EPYC, Intel Xeon).", "r²SCAN relaxation, 127 runs (159 atoms): 155 to 1,009 s each on 16 vCPUs (AMD EPYC, Intel Xeon).", "HSE06 single point, 4 runs (159 atoms): 439 to 896 s each on 16 vCPUs (AMD EPYC, Intel Xeon).", "r²SCAN relaxation (159 atoms): 468 s on 16 vCPUs (AMD EPYC)."]}